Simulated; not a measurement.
{"formula": "DyVO4", "space_group": "I4_1/amd", "property": "the gap in a hybrid made for molecules, with unscreened exchange at long range", "method": {"name": "a long-range corrected hybrid, starting from the crystal as relaxed in r²SCAN", "program": "dft", "settings": {"hybrid": "CAM-B3LYP"}, "run_in": "CAM-B3LYP", "as_run": ["The DFT code calculated the crystal as relaxed in r²SCAN, with no atom moved, in CAM-B3LYP, which has 19% exact exchange at short range and 65% at long range, with parameters fitted to molecules."], "in_general": "CAM-B3LYP (Yanai et al., 2004) and LC-ωPBE (Vydrov and Scuseria, 2006) lack a crystal's screening. Spin–orbit coupling and zero-point motion are left out. Allowing for those, in our tests CAM-B3LYP's gaps were 1 to 3 eV too wide in semiconductors and main-group oxides, and LC-ωPBE's 4 to 5, reaching 5 and 7 with partly filled d shells. CAM-B3LYP was within about 1 eV in alkali halides and alkaline-earth fluorides. The DFT code gives the levels and the moments. Our own scripts find the band edges, taking levels between the k-mesh's points from a like hybrid of shorter range.", "caveats": ["The 4f electrons of Dy are held in the core, so these bands lack their levels, some of which may really lie inside a gap.", "Our PAW files hold the 4f electrons of Dy in the core, as those of a trivalent ion, so its 4f moments and levels are left out unless a method treats that shell by name."]}, "notes": ["The DFT code calculated the crystal as relaxed in r²SCAN, with no atom moved, in CAM-B3LYP, which has 19% exact exchange at short range and 65% at long range, with parameters fitted to molecules.", "The 4f electrons of Dy are held in the core, so these bands lack their levels, some of which may really lie inside a gap."], "values": {"band_gap_by_CAM-B3LYP_in_eV": 7.63}, "structure": {"origin_choice": 2, "cell": {"a": 7.121, "c": 6.269}, "sites": [["Dy", "4a", 0, 0.75, 0.125], ["V", "4b", 0, 0.25, 0.375], ["O", "16h", 0, 0.066, 0.2007]], "relaxed_in": "r²SCAN", "starting_structure": "a measured one from the Crystallography Open Database"}, "notes_on_the_results": {"notes": ["Band gap (CAM-B3LYP): 7.63 eV, direct, at Γ. r²SCAN's own gap is 3.34 eV, and direct."]}, "run_times": {"this_calculation": ["CAM-B3LYP single point (12 atoms, 32 k-points): 10 s on 16 vCPUs (AMD EPYC).", "The DFT code, double-range-separated hybrid single point with band energies (12 atoms, 32 k-points, bands at 1 k-point): 12 s on 16 vCPUs (AMD EPYC).", "Together these used 5.9 vCPU-minutes."]}}